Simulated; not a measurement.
{"series": "Ions by the loss of Br from CClBrX2, in the gas", "what_changes": "the ligand X", "about": "These values are gathered from the members' own records, and the series may have further members that aren't given here. A pair of members is compared in the methods that have both. The methods disagree on it if two put it in opposite orders, each by more than any stated margin, and it's otherwise too close to tell if one is within that margin. Signs are counted likewise. A percentage is null where the mean size is within the margin. Agreement between methods doesn't show that they're right.", "quantities": [{"quantity": "the threshold at 0 K of dissociative attachment, with the electron on what is lost, in eV", "methods_and_checks": ["A threshold is the least energy that an electron has to bring for the parts at rest, with no barrier or resonance calculated, and a negative one means that the step gives out energy. Single points in PySCF, in a triple-zeta basis with diffuse functions (quadruple zeta for CCSD(T)), on ωB97X-D3(BJ) structures, with a shared spin–orbit shift and, unless the value is vertical, zero-point energy. A member may never have been made. Each ion has the lowest form that any start reached. Other isomers weren't searched for, and may lie lower. Thresholds of attachment aren't checked against measurements."], "members": [{"member": "e⁻ + CH2ClBr → CH2Cl + Br⁻ (X = H)", "ωB97M-V": -0.58, "PBE0-D3(BJ)": -0.59, "r²SCAN-D4": -0.75, "B2GP-PLYP-D3(BJ)": -0.6, "CCSD(T)": -0.57}, {"member": "e⁻ + CF2ClBr → CF2Cl + Br⁻ (X = F)", "ωB97M-V": -0.49, "PBE0-D3(BJ)": -0.58, "r²SCAN-D4": -0.67, "B2GP-PLYP-D3(BJ)": -0.58, "CCSD(T)": -0.52}, {"member": "e⁻ + CClBrI2 → CClI2 + Br⁻ (X = I)", "ωB97M-V": -1.07, "PBE0-D3(BJ)": -1.16, "r²SCAN-D4": -1.31, "B2GP-PLYP-D3(BJ)": -1.03, "CCSD(T)": -1.07}], "agreement": {"margin": 0.05, "all methods": {"on_each_member's_sign": {"agree": 3, "disagree": 0}, "on_each_pair's_order": {"agree": 2, "disagree": 0, "too_close_to_tell": 1}}, "PBE0-D3(BJ) against ωB97M-V": {"on_each_member's_sign": {"agree": 3, "disagree": 0}, "on_each_pair's_order": {"agree": 2, "disagree": 0, "too_close_to_tell": 1}, "mean_difference": -0.0633, "mean_absolute_difference_as_percent_of_the_mean_size": 8.9, "mean_absolute_difference_in_changes_between_members_as_percent_of_their_mean_size": 13.8}, "r²SCAN-D4 against ωB97M-V": {"on_each_member's_sign": {"agree": 3, "disagree": 0}, "on_each_pair's_order": {"agree": 3, "disagree": 0}, "mean_difference": -0.197, "mean_absolute_difference_as_percent_of_the_mean_size": 27.6, "mean_absolute_difference_in_changes_between_members_as_percent_of_their_mean_size": 12.1}, "B2GP-PLYP-D3(BJ) against ωB97M-V": {"on_each_member's_sign": {"agree": 3, "disagree": 0}, "on_each_pair's_order": {"agree": 2, "disagree": 0, "too_close_to_tell": 1}, "mean_difference": -0.0233, "mean_absolute_difference_as_percent_of_the_mean_size": 7.0, "mean_absolute_difference_in_changes_between_members_as_percent_of_their_mean_size": 22.4}, "CCSD(T) against ωB97M-V": {"on_each_member's_sign": {"agree": 3, "disagree": 0}, "on_each_pair's_order": {"agree": 2, "disagree": 0, "too_close_to_tell": 1}, "mean_difference": -0.00667, "mean_absolute_difference_as_percent_of_the_mean_size": 1.9, "mean_absolute_difference_in_changes_between_members_as_percent_of_their_mean_size": 6.9}}}, {"quantity": "the threshold at 0 K of dissociative ionisation, in eV", "methods_and_checks": ["A threshold is the least energy that an electron has to bring for the parts at rest, with no barrier or resonance calculated, and a negative one means that the step gives out energy. Single points in PySCF, in a triple-zeta basis with diffuse functions (quadruple zeta for CCSD(T)), on ωB97X-D3(BJ) structures, with a shared spin–orbit shift and, unless the value is vertical, zero-point energy. A member may never have been made. Each ion has the lowest form that any start reached. Other isomers weren't searched for, and may lie lower. The check that follows covers only the members that are marked as within it. On 16 measured thresholds of dissociative ionisation (of halomethanes, three hydrides and three carbonyls), ωB97M-V is off by a mean of 0.25 eV (2.1%), which passes the limit of 3% that was set beforehand, as do its trends."], "members": [{"member": "e⁻ + CH2ClBr → CH2Cl⁺ + Br + 2 e⁻ (X = H)", "note": "It's within the check.", "ωB97M-V": 11.32, "PBE0-D3(BJ)": 11.53, "r²SCAN-D4": 11.52, "B2GP-PLYP-D3(BJ)": 11.35, "CCSD(T)": 11.39}, {"member": "e⁻ + CF2ClBr → CF2Cl⁺ + Br + 2 e⁻ (X = F)", "note": "It's within the check.", "ωB97M-V": 11.12, "PBE0-D3(BJ)": 11.22, "r²SCAN-D4": 11.22, "B2GP-PLYP-D3(BJ)": 11.16, "CCSD(T)": 11.25}, {"member": "e⁻ + CClBrI2 → CClI2⁺ + Br + 2 e⁻ (X = I)", "note": "It's within the check.", "ωB97M-V": 9.8, "PBE0-D3(BJ)": 9.75, "r²SCAN-D4": 9.61, "B2GP-PLYP-D3(BJ)": 9.73, "CCSD(T)": 9.8}], "agreement": {"margin": 0.05, "all methods": {"on_each_member's_sign": {"agree": 3, "disagree": 0}, "on_each_pair's_order": {"agree": 3, "disagree": 0}}, "PBE0-D3(BJ) against ωB97M-V": {"on_each_member's_sign": {"agree": 3, "disagree": 0}, "on_each_pair's_order": {"agree": 3, "disagree": 0}, "mean_difference": 0.0867, "mean_absolute_difference_as_percent_of_the_mean_size": 1.1, "mean_absolute_difference_in_changes_between_members_as_percent_of_their_mean_size": 17.1}, "r²SCAN-D4 against ωB97M-V": {"on_each_member's_sign": {"agree": 3, "disagree": 0}, "on_each_pair's_order": {"agree": 3, "disagree": 0}, "mean_difference": 0.0367, "mean_absolute_difference_as_percent_of_the_mean_size": 1.5, "mean_absolute_difference_in_changes_between_members_as_percent_of_their_mean_size": 25.7}, "B2GP-PLYP-D3(BJ) against ωB97M-V": {"on_each_member's_sign": {"agree": 3, "disagree": 0}, "on_each_pair's_order": {"agree": 3, "disagree": 0}, "mean_difference": 0.0, "mean_absolute_difference_as_percent_of_the_mean_size": 0.4, "mean_absolute_difference_in_changes_between_members_as_percent_of_their_mean_size": 7.2}, "CCSD(T) against ωB97M-V": {"on_each_member's_sign": {"agree": 3, "disagree": 0}, "on_each_pair's_order": {"agree": 3, "disagree": 0}, "mean_difference": 0.0667, "mean_absolute_difference_as_percent_of_the_mean_size": 0.6, "mean_absolute_difference_in_changes_between_members_as_percent_of_their_mean_size": 8.6}}}, {"quantity": "the threshold at 0 K of dissociative attachment, with the electron on what remains, in eV", "methods_and_checks": ["A threshold is the least energy that an electron has to bring for the parts at rest, with no barrier or resonance calculated, and a negative one means that the step gives out energy. Single points in PySCF, in a triple-zeta basis with diffuse functions (quadruple zeta for CCSD(T)), on ωB97X-D3(BJ) structures, with a shared spin–orbit shift and, unless the value is vertical, zero-point energy. A member may never have been made. Each ion has the lowest form that any start reached. Other isomers weren't searched for, and may lie lower. Thresholds of attachment aren't checked against measurements."], "members": [{"member": "e⁻ + CH2ClBr → CH2Cl⁻ + Br (X = H)", "ωB97M-V": 1.99, "PBE0-D3(BJ)": 2.2, "r²SCAN-D4": 2.13, "B2GP-PLYP-D3(BJ)": 2.08, "CCSD(T)": 2.03}, {"member": "e⁻ + CF2ClBr → CF2Cl⁻ + Br (X = F)", "ωB97M-V": 0.66, "PBE0-D3(BJ)": 0.88, "r²SCAN-D4": 0.78, "B2GP-PLYP-D3(BJ)": 0.71, "CCSD(T)": 0.7}, {"member": "e⁻ + CClBrI2 → CClI2⁻ + Br (X = I)", "ωB97M-V": -0.11, "PBE0-D3(BJ)": -0.08, "r²SCAN-D4": -0.26, "B2GP-PLYP-D3(BJ)": -0.05, "CCSD(T)": -0.18}], "agreement": {"margin": 0.05, "all methods": {"on_each_member's_sign": {"agree": 2, "disagree": 0, "too_close_to_tell": 1}, "on_each_pair's_order": {"agree": 3, "disagree": 0}}, "PBE0-D3(BJ) against ωB97M-V": {"on_each_member's_sign": {"agree": 3, "disagree": 0}, "on_each_pair's_order": {"agree": 3, "disagree": 0}, "mean_difference": 0.153, "mean_absolute_difference_as_percent_of_the_mean_size": 16.7, "mean_absolute_difference_in_changes_between_members_as_percent_of_their_mean_size": 9.0}, "r²SCAN-D4 against ωB97M-V": {"on_each_member's_sign": {"agree": 3, "disagree": 0}, "on_each_pair's_order": {"agree": 3, "disagree": 0}, "mean_difference": 0.0367, "mean_absolute_difference_as_percent_of_the_mean_size": 14.9, "mean_absolute_difference_in_changes_between_members_as_percent_of_their_mean_size": 13.8}, "B2GP-PLYP-D3(BJ) against ωB97M-V": {"on_each_member's_sign": {"agree": 2, "disagree": 0, "too_close_to_tell": 1}, "on_each_pair's_order": {"agree": 3, "disagree": 0}, "mean_difference": 0.0667, "mean_absolute_difference_as_percent_of_the_mean_size": 7.2, "mean_absolute_difference_in_changes_between_members_as_percent_of_their_mean_size": 1.9}, "CCSD(T) against ωB97M-V": {"on_each_member's_sign": {"agree": 3, "disagree": 0}, "on_each_pair's_order": {"agree": 3, "disagree": 0}, "mean_difference": 0.00333, "mean_absolute_difference_as_percent_of_the_mean_size": 5.4, "mean_absolute_difference_in_changes_between_members_as_percent_of_their_mean_size": 5.2}}}]}